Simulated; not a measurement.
{"formula": "YRuO3", "space_group": "Pnma", "property": "Bader charges", "method": {"name": "r²SCAN, with Bader's analysis of the density", "program": "our DFT code", "known_error": "In our tests on over 100 crystals, our DFT code's and VASP's mean charges of an element differed by 0.01 e in the median, and by about 0.3 e at most, in perchlorates, where our DFT code's match a calculation with all the electrons."}, "notes": ["A Bader charge is not an oxidation state: in a salt it's usually smaller, and in an alloy it also counts how the atoms share the space.", "Our own script averages the atoms' charges, and gives any maximum of the density on a bond between two like atoms of a non-metal or metalloid to those atoms.", "The remaining notes are on the crystal's structure and ground state.", "r²SCAN can choose the wrong magnetic order, or give one to a crystal that really has none."], "caution": "The crystal's structure or ground state is in some doubt; see the notes after the results.", "structure": {"cell": {"a": 5.897, "b": 7.504, "c": 5.168}, "sites": [["Y", "4c", 0.0809, 0.25, 0.4678], ["Ru", "4a", 0, 0, 0], ["O", "4c", 0.4403, 0.25, 0.6303], ["O", "8d", 0.1877, 0.5583, 0.6774]], "relaxed_in": "r²SCAN", "starting_structure": "a calculated one from the Materials Cloud three-dimensional crystals database, as copied in the data set Massive Atomic Diversity"}, "values": {"mean_charges_e": {"Y": 2.23, "Ru": 1.45, "O": -1.23}, "mean_basin_volumes_Å3": {"Y": 11.7, "Ru": 11.8, "O": 11.2}}, "ground_state": {"method": "r²SCAN", "program": "our DFT code", "energy_above_hull_meV_per_atom": 76, "magnetic_order": "antiferromagnetic"}, "notes_on_the_results": {"notes": ["The remaining notes are on the crystal's structure and ground state.", "Without a U, the gap in r²SCAN of a compound with moments on an open d shell can be several times too narrow.", "The ground state leaves out spin–orbit coupling, which is strong on Ru, and can change or remove the moments, and with them the order and any gap."]}, "run_times": {"this_property": ["Our DFT code, r²SCAN single point with Bader charges (20 atoms, 480 k-points, spin-polarised): 39 s on 16 vCPUs (AMD EPYC)."]}}